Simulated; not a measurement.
{"formula": "Cs2SnSe4", "space_group": "C2/m", "property": "relaxed structure and formation energy", "method": {"name": "r²SCAN+rVV10", "program": "dft"}, "notes": ["A learned potential took the relaxation's first steps, and DFT finished it. No distortion of lower symmetry was looked for, except any that an order of spins or orbitals brings, so the crystal may be unstable against one.", "The values with spin–orbit coupling rest on a further run, with no atom moved. All the others leave it out.", "The hull is built from a list of measured and predicted phases of these elements, in the same method. Most of those were relaxed by a learned potential and then loosely by DFT, which in a few left the potential's cell as it was.", "A label such as Cs1 counts that element's sites, in the structure's order.", "The formation energy is relative to bcc Cs, grey Sn and trigonal Se.", "The gap in r²SCAN+rVV10 is typically 20 to 30% too narrow, by our tests."], "caution": "Some of these results are doubtful; see the notes after them.", "structure": {"cell": {"a": 15.666, "b": 7.738, "c": 10.247, "beta": 122.05}, "sites": [["Cs", "4i", 0.0901, 0, 0.3552], ["Cs", "4i", 0.3418, 0, 0.2109], ["Sn", "4i", 0.3381, 0, 0.7912], ["Se", "4i", 0.172, 0, 0.7657], ["Se", "4i", 0.3739, 0, 0.585], ["Se", "8j", 0.0827, 0.2373, 0.0241]], "relaxed_in": "r²SCAN+rVV10", "before_relaxation": {"source": "a calculated one from the Open Quantum Materials Database", "space_group": "C2/m", "cell": {"a": 15.939, "b": 7.895, "c": 10.478, "beta": 121.52}, "sites": [["Cs", "4i", 0.0932, 0, 0.3606], ["Cs", "4i", 0.3429, 0, 0.2117], ["Sn", "4i", 0.3403, 0, 0.7922], ["Se", "4i", 0.175, 0, 0.7668], ["Se", "4i", 0.3764, 0, 0.5881], ["Se", "8j", 0.0828, 0.2382, 0.0271]]}}, "values": {"formation_energy_eV_per_atom": -0.948, "energy_above_hull_meV_per_atom": 10, "cohesive_energy_eV_per_atom": 3.21, "band_gap_eV": 1.74, "gap_is_direct": false, "least_direct_gap_eV": 1.83, "density_g_per_cm3": 4.42, "volume_Å3_per_atom": 37.6, "magnetic_order": "none", "formation_energy_with_spin_orbit_eV_per_atom": -0.947, "band_gap_with_spin_orbit_eV": 1.71, "least_direct_gap_with_spin_orbit_eV": 1.81, "dimensions_of_bonding": 3, "is_polar": false, "nearest_neighbours_Å": {"Se–Se": 2.37, "Sn–Se": 2.46, "Cs–Se": 3.59}, "neighbours": {"Cs1": "9 Se at 3.61 to 3.91 Å", "Cs2": "9 Se at 3.59 to 3.91 Å", "Sn": "4 Se (1 at 2.46, 1 at 2.47 and 2 at 2.60 Å) [SnSe₄ tetrahedron, angles 98 to 128°]", "Se1": "1 Sn at 2.47 Å and 5 Cs at 3.61 to 3.89 Å", "Se2": "1 Sn at 2.46 Å and 5 Cs at 3.59 to 3.91 Å", "Se3": "1 Se at 2.37 Å, 1 Sn at 2.60 Å (Se–Se–Sn 101°) and 4 Cs at 3.79 to 3.91 Å"}, "lowest_mixture_of_other_formulas": [{"formula": "Cs4Sn2Se7", "space_group": "C2/c", "share_of_atoms": 0.796, "formation_energy_eV_per_atom": -1.03, "structure_is_by_analogy": true}, {"formula": "CsSe4", "space_group": "Pbcm", "share_of_atoms": 0.102, "formation_energy_eV_per_atom": -0.534, "structure_is_from": "the Materials Project"}, {"formula": "CsSnSe3", "space_group": "P-1", "share_of_atoms": 0.102, "formation_energy_eV_per_atom": -0.817, "structure_is_from": "the Materials Project"}], "energy_above_that_mixture_meV_per_atom": 10}, "notes_on_the_results": {"notes": ["Learned potentials relaxed some other structures of this formula and put them higher, and DFT didn't calculate them, so one may still be lower. The nearest is in space group Pnma, and is estimated to lie about 15 meV per atom higher.", "The relaxed crystal is itself among the listed phases, one built by analogy with a form of Cs₂GeSe₄.", "No moments survive from a start with parallel spins.", "The band gap is indirect, from the zone-boundary point k = (1, 0, 0) to a point near k = (0.2, 0, −0.02). The least direct gap lies at a point near k = (0.56, 0, −0.11). Here k is in the reciprocal axes of the conventional cell."], "on_the_method": {"known_error": "On compounds with a large volume per atom in our tests, it missed measured formation enthalpies by 0.06 eV per atom and volumes by 1.7% on average. Its competing phases and elements may have used any of our builds. Put on one zero, their energies agreed within 0.13 meV per atom in nine of ten, but about one magnetic run in fifty ended in another state."}}, "run_times": {"relaxation_and_ground_state": ["The learned potential PET-MAD, first guess at the structure, which DFT may not use (14 atoms): 14 s on 4 vCPUs (AMD EPYC).", "r²SCAN+rVV10 single point (14 atoms, 24 k-points, spin-polarised): 5 s on 16 vCPUs (AMD EPYC).", "r²SCAN+rVV10 single point (14 atoms, 16 k-points): 19 s on 4 vCPUs (Intel Xeon).", "r²SCAN+rVV10 relaxation, 2 runs (14 atoms): 21 s (100 k-points, 2 steps) and 23 s (24 k-points, 8 steps) on 16 vCPUs (Intel Xeon).", "r²SCAN+rVV10 single point with band energies, 3 runs (14 atoms, 24 k-points): from 7 s (bands at 43 k-points) to 16 s (bands at 30 k-points) on 16 vCPUs, summing to 32 s.", "r²SCAN+rVV10+SOC single point with band energies (14 atoms, 16 k-points, bands at 13 k-points): 19 s on 16 vCPUs (Intel Xeon).", "Together these used 29 vCPU-minutes."]}}